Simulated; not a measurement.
{"formula": "CuGa3As2Se2", "space_group": "P-4m2", "property": "lattice thermal conductivity", "of": {"temperature_K": 600}, "method": {"name": "the phonons' Boltzmann equation with three-phonon, four-phonon and isotope scattering, and wave-like tunnelling between branches, on forces from r²SCAN", "program": "The DFT code, phono3py 4.13 and FourPhonon 1.3, with our own scripts for the force constants", "known_error": "In our test of r²SCAN near 300 K on 44 crystals that are bonded in three dimensions, it lay typically 13% above single crystals' measured values and 50% above polycrystals', and one in ten was off by a factor of 2."}, "notes": ["The crystal is taken as perfectly ordered, and any mixing of its elements on one kind of site, as in a solid solution, would usually lower the conductivity, and greatly if their masses differ widely.", "The conductivity is a mean over directions, for the perfect lattice as it is at 0 K, whether or not that survives to this temperature.", "The force constants were fitted to the forces in 140 randomly displaced supercells, without the long-range forces of Born charges, for which the crystal's gap in r²SCAN is too narrow.", "The strongest bonds set the cubic forces' share, which says little of a loosely held atom.", "The carriers' medians are weighted by the heat that each mode carries, and that of the free path needn't be the product of the other two. These medians follow whichever modes still carry the heat, so more scattering can raise them.", "Branches are counted from the lowest at each wavevector.", "The phonons' mesh has 1,445 wavevectors, and a listed mode's share of the heat is that of all its equivalent wavevectors together. The modes nearest Γ also stand for the longer waves that the mesh misses, so their shares, and those of the lowest frequencies, depend on the mesh. The four-phonon rates are sampled at random, so the lifetime and share of a mode that is scattered mostly that way can be far off.", "Tunnelling between branches is in the conductivity, and is left out of the shares of the heat and of the medians.", "The grains' walls are taken to scatter every phonon. The values by axis within one grain have the bulk crystal's tunnelling.", "An element's sites are numbered in the order in which the structure lists them.", "Wavevectors q are in the reciprocal axes of the conventional cell.", "The remaining notes are on the crystal's structure and ground state.", "r²SCAN puts Cu's and Ag's filled d levels too high, so such a compound's gap is typically 0.6 to 1.1 eV too narrow, and can close."], "values": {"conductivity_W_per_m_K": 4.8, "conductivity_by_axis_W_per_m_K": {"a": 5.5, "b": 5.5, "c": 3.3}, "isotopically_pure_conductivity_W_per_m_K": 4.8, "conductivity_in_100_nm_grains_W_per_m_K": 2.8, "conductivity_by_axis_within_one_100_nm_grain_W_per_m_K": {"a": 3.3, "b": 3.3, "c": 1.7}, "frequency_below_which_heat_is_carried_in_100_nm_grains_cm-1": {"50%": 62, "90%": 110}, "percent_of_heat_by_the_lowest_three_branches_in_100_nm_grains": 51, "lattice_thermal_diffusivity_mm2_per_s": 2.6, "isochoric_heat_capacity_MJ_per_m3_K": 1.83, "heat_carriers": {"median_free_path_nm": 67, "median_speed_km_per_s": 2.3, "median_lifetime_ps": 26, "percent_of_heat_capacity_that_carries_half_the_heat": 0.58}, "frequency_below_which_heat_is_carried_cm-1": {"50%": 38, "90%": 96}, "percent_of_heat_by_frequency_cm-1": {"0 to 20": 21, "20 to 40": 32, "40 to 60": 15, "60 to 80": 14, "80 to 100": 10, "100 to 120": 4, "over 120": 5}, "percent_of_heat_by_branch": {"1": 28, "2": 24, "3": 17, "4": 6, "5": 5, "6": 4, "7 to 24": 16}, "modes_that_carry_the_most_heat": [{"branch": 1, "at": "q = (1/17, 0, 0)", "equivalent_wavevectors": 4, "frequency_cm-1": 10, "speed_km_per_s": 2.1, "lifetime_ps": 480, "percent_of_heat": 4.9}, {"branch": 2, "at": "q = (1/17, 0, 0)", "equivalent_wavevectors": 4, "frequency_cm-1": 15, "speed_km_per_s": 3.0, "lifetime_ps": 190, "percent_of_heat": 4.0}, {"branch": 3, "at": "q = (1/17, 0, 0)", "equivalent_wavevectors": 4, "frequency_cm-1": 24, "speed_km_per_s": 4.8, "lifetime_ps": 74, "percent_of_heat": 3.9}, {"branch": 3, "at": "q = (1/17, 0, 1/5)", "equivalent_wavevectors": 8, "frequency_cm-1": 38, "speed_km_per_s": 4.8, "lifetime_ps": 32, "percent_of_heat": 3.4}, {"branch": 1, "at": "q = (1/17, 0, 1/5)", "equivalent_wavevectors": 8, "frequency_cm-1": 17, "speed_km_per_s": 2.2, "lifetime_ps": 120, "percent_of_heat": 2.7}, {"branch": 2, "at": "q = (1/17, 0, 1/5)", "equivalent_wavevectors": 8, "frequency_cm-1": 20, "speed_km_per_s": 2.5, "lifetime_ps": 93, "percent_of_heat": 2.7}, {"branch": 1, "at": "q = (2/17, 1/17, 1/5)", "equivalent_wavevectors": 16, "frequency_cm-1": 28, "speed_km_per_s": 2.5, "lifetime_ps": 59, "percent_of_heat": 2.6}, {"branch": 1, "at": "q = (1/17, 1/17, 1/5)", "equivalent_wavevectors": 8, "frequency_cm-1": 18, "speed_km_per_s": 2.1, "lifetime_ps": 140, "percent_of_heat": 2.3}], "heat_capacity_weighted_anharmonic_linewidth_percent_of_frequency": 3.1, "that_linewidth_without_four_phonon_scattering_percent": 1.9, "cubic_forces_at_classical_thermal_displacements_percent_of_harmonic": 26, "four_phonon_percent_of_heat_carrying_phonons_scattering": 20, "tunnelling_percent_of_conductivity": 3}, "structure": {"cell": {"a": 3.976, "c": 11.282}, "sites": [["Cu", "1a", 0, 0, 0], ["Ga", "1d", 0, 0, 0.5], ["Ga", "2f", 0.5, 0.5, 0.2484], ["As", "2g", 0, 0.5, 0.3737], ["Se", "2g", 0, 0.5, 0.8801]], "relaxed_in": "r²SCAN", "starting_structure": "a calculated one, made by putting other elements into a structure from the Materials Project or the Crystallography Open Database and relaxing it with the learned potential PET-OMat"}, "ground_state": {"method": "r²SCAN", "program": "dft", "energy_above_hull_meV_per_atom": 9, "magnetic_order": "none"}, "notes_on_the_results": {"notes": ["The conductivity would be 27% higher without four-phonon scattering, and 1% lower in the relaxation-time approximation.", "Our own correction for the longest sound waves, which phono3py's mesh samples poorly, gives 13% of the conductivity.", "Tunnelling isn't calculated again for the mean values without four-phonon scattering, with one isotope of each element and in grains, but is held at 0.16 W/(m K).", "By the fitted force constants, the lowest optical mode at Γ is 58 cm⁻¹, moving the atoms mostly perpendicular to c, with 45% of its kinetic energy on Cu, 31% on Se, 13% on Ga and 11% on As; and the lowest mode of the waves that double the cell, at Z, is 38 cm⁻¹, moving the atoms mostly perpendicular to c, with 44% of its kinetic energy on Ga (26% on Ga2 and 18% on Ga1), 37% on As and 12% on Se. Under 40 cm⁻¹ the fit can be off by tens of cm⁻¹, and can hide a weak instability.", "A separate calculation of its harmonic spectrum, by frozen waves, found no imaginary mode at its own wavevectors."]}, "run_times": {"this_property": ["Drawing of randomly displaced supercells: 1 s on 4 vCPUs (AMD EPYC).", "r²SCAN single point, 144 runs: from 15 s (24 atoms, 28 k-points) to 71 s (40 atoms, 42 k-points) on 16 vCPUs (AMD EPYC), summing to 73 min.", "phono3py and FourPhonon, phonon Boltzmann transport with three-phonon scattering and randomly sampled four-phonon processes, after a fit of force constants to given forces (8 atoms, 1,445 three-phonon q-points): 4.5 min on 16 vCPUs (Intel Xeon).", "Together these used 21 vCPU-hours."]}}